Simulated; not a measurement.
{"formula": "(C6H6O2)(C10H2N4)", "space_group": "P-1", "property": "orbital make-up of the electronic states", "method": {"name": "r²SCAN+rVV10, with Löwdin's projections of the states", "program": "our DFT code", "known_error": "In our tests on 61 crystals, our DFT code and VASP agreed within 0.05 eV on a centre and 1 point on a share nine times in ten, but another choice of orbitals often changes a share by 10 to 60% of itself, and typically moves a centre by 0.1 eV, or by 0.3 for an early metal's d and 0.7 for a metal's p."}, "notes": ["Our DFT code projects the states on free atoms' orbitals, made orthogonal by Löwdin's method, and our own script averages over energy, so counts and shares are approximate.", "A shell's centre is the mean energy of the middle 80% of its filled states, over all its element's atoms, and its marks are the means around their 10% and 90% points. Its count includes its share of the bonds, so a formally empty shell has one too.", "Energies are from the valence-band top, and states are counted down to −12 eV. A shell may have gaps between its marks, so its centre is a mean and needn't be a level. Weight in a distant band can pull a mark far out, and the centre too.", "The shares of the highest filled and the lowest empty state are means over any states that are degenerate with them. Those within 0.3 eV can differ, since a flatter band nearby can outweigh that state.", "The rest of the states lies in shells that aren't named, such as most elements' outer s, or in no orbital, as between the atoms."], "caution": "Some of these results are doubtful; see the notes after them.", "values": {"filled_shells": {"C 2p": {"electrons_per_atom": 2.5, "centre_eV": -5.85, "lower_mark_eV": -10.2, "upper_mark_eV": -2.2}, "H 1s": {"electrons_per_atom": 0.6, "centre_eV": -7.0, "lower_mark_eV": -10.9, "upper_mark_eV": -3.9}, "O 2p": {"electrons_per_atom": 4.7, "centre_eV": -5.25, "lower_mark_eV": -9.8, "upper_mark_eV": -1.9}, "N 2p": {"electrons_per_atom": 3.5, "centre_eV": -4.6, "lower_mark_eV": -6.0, "upper_mark_eV": -3.3}}, "shares_within_0.3_eV_of_the_valence_band_top_percent": {"C 2p": 65, "O 2p": 32, "N 2p": 2, "the rest": 1}, "shares_within_0.3_eV_of_the_conduction_band_bottom_percent": {"C 2p": 67, "N 2p": 29, "O 2p": 1, "the rest": 2}, "shares_of_the_highest_filled_state_percent": {"C 2p": 66, "O 2p": 32, "the rest": 1}, "shares_of_the_lowest_empty_state_percent": {"C 2p": 67, "N 2p": 31, "the rest": 2}}, "structure": {"cell": {"a": 6.331, "b": 7.108, "c": 8.196, "alpha": 109.95, "beta": 110.5, "gamma": 91.74}, "sites": [["C", "2i", 0.0264, 0.0868, 0.187], ["C", "2i", 0.1091, 0.4867, 0.8758], ["C", "2i", 0.1075, 0.6319, 0.1862], ["C", "2i", 0.1712, 0.0525, 0.9451], ["C", "2i", 0.1971, 0.1385, 0.1327], ["C", "2i", 0.2169, 0.4717, 0.7472], ["C", "2i", 0.216, 0.6179, 0.0623], ["C", "2i", 0.2114, 0.7685, 0.3762], ["H", "2i", 0.0482, 0.1534, 0.3334], ["H", "2i", 0.3136, 0.0251, 0.7666], ["H", "2i", 0.3502, 0.2459, 0.2353], ["H", "2i", 0.3802, 0.7101, 0.1085], ["O", "2i", 0.3367, 0.1133, 0.8953], ["N", "2i", 0.287, 0.8803, 0.5307], ["N", "2i", 0.3025, 0.4562, 0.6406]], "relaxed_in": "r²SCAN+rVV10", "starting_structure": "a measured one from the Crystallography Open Database"}, "ground_state": {"method": "r²SCAN+rVV10", "program": "our DFT code", "energy_above_hull_meV_per_atom": 347, "magnetic_order": "none"}, "notes_on_the_results": {"notes": ["What a shell has below the lowest energy that is counted, as in the 2s bands of N, O and F, is left out, so its count can be short. That limit may run through a band here, so the marks and centres of C 2p and H 1s may depend on it.", "The remaining notes are on the crystal's structure and ground state.", "In our tests on crystals of molecules, so narrow a gap in r²SCAN+rVV10 was typically 25 to 40% narrower than HSE06's, which may itself be too narrow."]}, "run_times": {"this_property": ["Our DFT code, r²SCAN+rVV10 single point with density of states (30 atoms, 100 k-points, 720-point k-mesh for the density of states): 86 s on 16 vCPUs (AMD EPYC)."]}}